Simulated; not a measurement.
{"formula": "LaCuPCl", "space_group": "R-3m", "property": "electric field gradients and quadrupole couplings", "method": {"name": "r²SCAN+rVV10", "program": "dft", "known_error": "In our tests on 74 crystals, 83 quadrupole couplings of various elements lay typically 10% from the measured ones, and within 25% four times in five, though small ones can be far off."}, "notes": ["The gradients are for atoms at rest. Vzz is the tensor's principal value of largest size. A coupling is the size of eQVzz/h, for the isotope's tabulated quadrupole moment Q (Stone, IAEA, INDC(NDS)-0833, 2021).", "The remaining notes are on the crystal's structure and ground state.", "r²SCAN+rVV10 puts Cu's and Ag's filled d levels too high, so such a compound's gap is typically 0.6 to 1.1 eV too narrow, and can close."], "values": {"sites": {"La": {"Vzz_1e21_V_per_m2": 2.52, "asymmetry": 0.0, "isotope": "139La", "quadrupole_coupling_size_MHz": 12.5, "highest_NQR_line_MHz": 2.69}, "Cu": {"Vzz_1e21_V_per_m2": 1.21, "asymmetry": 0.0, "Vzz_axis": "along c (towards a neighbouring P)", "isotope": "63Cu", "quadrupole_coupling_size_MHz": 6.41, "highest_NQR_line_MHz": 3.21}, "P": {"Vzz_1e21_V_per_m2": -0.071, "asymmetry": 0.0}, "Cl": {"Vzz_1e21_V_per_m2": -0.63, "asymmetry": 0.0, "isotope": "35Cl", "quadrupole_coupling_size_MHz": 1.24, "highest_NQR_line_MHz": 0.621}}}, "structure": {"cell": {"a": 4.088, "c": 37.631}, "sites": [["La", "6c", 0, 0, 0.0831], ["Cu", "6c", 0, 0, 0.31], ["P", "6c", 0, 0, 0.3729], ["Cl", "6c", 0, 0, 0.2039]], "relaxed_in": "r²SCAN+rVV10", "starting_structure": "a calculated one from the Alexandria database"}, "ground_state": {"method": "r²SCAN+rVV10", "program": "dft", "energy_above_hull_meV_per_atom": 55, "magnetic_order": "none"}, "notes_on_the_results": {"notes": ["By Löwdin's projections, Cu's d orbitals hold 9.72 electrons, and dxy + dx²−y² − (dxz + dyz)/2 − dz² is +0.03, with z along the axis of Vzz. These counts move charge from anions to cations, so they compare only between sites with like neighbours, and to about 0.03 electron. A positive imbalance makes Vzz more positive, but uneven p orbitals, which aren't counted, often outweigh it."]}, "run_times": {"this_property": ["r²SCAN+rVV10 single point with electric field gradients (8 atoms, 256 k-points): 32 s on 4 vCPUs (Intel Xeon).", "r²SCAN+rVV10 single point (8 atoms, 256 k-points): 31 s on 4 vCPUs (Intel Xeon).", "Together these used 4.2 vCPU-minutes."]}}